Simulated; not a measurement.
{"series": "recombinative desorption, as the face changes (reaction: H* + H* → H₂(g); crystal: Ge; cover of the other sites: H)", "what_changes": "the face", "about": "These values are gathered from the members' own records, and the series may have further members that aren't given here. A pair of members is compared in the methods that have both. The methods disagree on it if two put it in opposite orders, each by more than any stated margin, and it's otherwise too close to tell if one is within that margin. Signs are counted likewise. A percentage is null where the mean size is within the margin. Agreement between methods doesn't show that they're right.", "quantities": [{"quantity": "the barrier from the lowest earlier minimum on the surface to the saddle, in eV", "methods_and_checks": [{"for": ["(001)-2×1, at the two atoms of one dimer (Ge–H and Ge–H)", "(110), at two bonded surface atoms (Ge–H and Ge–H)"], "about": "Plane-wave PAW DFT on slabs in the DFT code, with no zero-point terms. A learned potential proposed the structures, r²SCAN+rVV10 converged them, and any other method is a single point on those. This sort of step missed our check against measurements. Against 6 measured barriers to the desorption of H₂ from Si, Ge and diamond, and of HCl and HBr from Ge, with zero-point terms added and the lowest of our mechanisms for each, r²SCAN+rVV10 was off by 0.33 eV on average (15% of their mean size), and too high in 4. On the same structures the error was 0.34 eV (15%) in HSE06-D3(BJ), 0.43 eV (19%) in rev-vdW-DF2, 0.49 eV (21%) in RPBE. Of 8 differences over 0.3 eV between those cases, r²SCAN+rVV10 had the right sign in 8, and was off by 0.63 eV (39%) on average. Most of the references rest on desorption peaks with an assumed prefactor, and are uncertain by about 15%. The largest misses, on diamond, are each for one mechanism. RPBE has no dispersion term, so can put a state that dispersion binds, as it does a large adsorbed molecule, far too high. The methods' agreement is therefore also counted without it. A value “on a cluster” is a hybrid's on the slab, corrected to the named method on a cluster that is cut from it, and so isn't independent of that hybrid's."}, {"for": ["(111), at two neighbouring top atoms (Ge–H and Ge–H)"], "about": "Plane-wave PAW DFT on slabs in the DFT code, with no zero-point terms. A learned potential proposed the structures, r²SCAN+rVV10 converged them, and any other method is a single point on those. This sort of step missed our check against measurements. Against 6 measured barriers to the desorption of H₂ from Si, Ge and diamond, and of HCl and HBr from Ge, with zero-point terms added and the lowest of our mechanisms for each, r²SCAN+rVV10 was off by 0.33 eV on average (15% of their mean size), and too high in 4. On the same structures the error was 0.34 eV (15%) in HSE06-D3(BJ), 0.43 eV (19%) in rev-vdW-DF2, 0.49 eV (21%) in RPBE. Of 8 differences over 0.3 eV between those cases, r²SCAN+rVV10 had the right sign in 8, and was off by 0.63 eV (39%) on average. Most of the references rest on desorption peaks with an assumed prefactor, and are uncertain by about 15%. The largest misses, on diamond, are each for one mechanism. RPBE has no dispersion term, so can put a state that dispersion binds, as it does a large adsorbed molecule, far too high. The methods' agreement is therefore also counted without it."}], "members": [{"member": "(001)-2×1, at the two atoms of one dimer (Ge–H and Ge–H)", "r²SCAN+rVV10": 2.14, "HSE06-D3(BJ)": 2.2, "rev-vdW-DF2": 1.83, "RPBE": 1.91, "ωB97M-V on a cluster": 2.53}, {"member": "(110), at two bonded surface atoms (Ge–H and Ge–H)", "r²SCAN+rVV10": 2.46, "CCSD(T) on a cluster": 2.7, "HSE06-D3(BJ)": 2.52, "rev-vdW-DF2": 2.13, "RPBE": 2.18, "ωB97M-V on a cluster": 2.86}, {"member": "(111), at two neighbouring top atoms (Ge–H and Ge–H)", "r²SCAN+rVV10": 1.77, "HSE06-D3(BJ)": 1.86, "rev-vdW-DF2": 1.44, "RPBE": 1.52}], "agreement": {"margin": 0.03, "all methods but RPBE and ωB97M-V on a cluster and CCSD(T) on a cluster": {"on_each_member's_sign": {"agree": 3, "disagree": 0}, "on_each_pair's_order": {"agree": 3, "disagree": 0}}, "all methods": {"on_each_member's_sign": {"agree": 3, "disagree": 0}, "on_each_pair's_order": {"agree": 3, "disagree": 0}}, "HSE06-D3(BJ) against r²SCAN+rVV10": {"on_each_member's_sign": {"agree": 3, "disagree": 0}, "on_each_pair's_order": {"agree": 3, "disagree": 0}, "mean_difference": 0.07, "mean_absolute_difference_as_percent_of_the_mean_size": 3.3, "mean_absolute_difference_in_changes_between_members_as_percent_of_their_mean_size": 4.3}, "rev-vdW-DF2 against r²SCAN+rVV10": {"on_each_member's_sign": {"agree": 3, "disagree": 0}, "on_each_pair's_order": {"agree": 3, "disagree": 0}, "mean_difference": -0.323, "mean_absolute_difference_as_percent_of_the_mean_size": 15.2, "mean_absolute_difference_in_changes_between_members_as_percent_of_their_mean_size": 2.9}, "RPBE against r²SCAN+rVV10": {"on_each_member's_sign": {"agree": 3, "disagree": 0}, "on_each_pair's_order": {"agree": 3, "disagree": 0}, "mean_difference": -0.253, "mean_absolute_difference_as_percent_of_the_mean_size": 11.9, "mean_absolute_difference_in_changes_between_members_as_percent_of_their_mean_size": 7.2}, "ωB97M-V on a cluster against r²SCAN+rVV10": {"on_each_member's_sign": {"agree": 2, "disagree": 0}, "on_each_pair's_order": {"agree": 1, "disagree": 0}, "mean_difference": 0.395, "mean_absolute_difference_as_percent_of_the_mean_size": 17.2, "mean_absolute_difference_in_changes_between_members_as_percent_of_their_mean_size": 3.1}}}, {"quantity": "the largest rise on the whole way from the reactants to the products, any desorption included, in eV", "methods_and_checks": [{"for": ["(001)-2×1, at the two atoms of one dimer (Ge–H and Ge–H)", "(110), at two bonded surface atoms (Ge–H and Ge–H)"], "about": "Plane-wave PAW DFT on slabs in the DFT code, with no zero-point terms. A learned potential proposed the structures, r²SCAN+rVV10 converged them, and any other method is a single point on those. This sort of step missed our check against measurements. Against 6 measured barriers to the desorption of H₂ from Si, Ge and diamond, and of HCl and HBr from Ge, with zero-point terms added and the lowest of our mechanisms for each, r²SCAN+rVV10 was off by 0.33 eV on average (15% of their mean size), and too high in 4. On the same structures the error was 0.34 eV (15%) in HSE06-D3(BJ), 0.43 eV (19%) in rev-vdW-DF2, 0.49 eV (21%) in RPBE. Of 8 differences over 0.3 eV between those cases, r²SCAN+rVV10 had the right sign in 8, and was off by 0.63 eV (39%) on average. Most of the references rest on desorption peaks with an assumed prefactor, and are uncertain by about 15%. The largest misses, on diamond, are each for one mechanism. RPBE has no dispersion term, so can put a state that dispersion binds, as it does a large adsorbed molecule, far too high. The methods' agreement is therefore also counted without it. A value “on a cluster” is a hybrid's on the slab, corrected to the named method on a cluster that is cut from it, and so isn't independent of that hybrid's."}, {"for": ["(111), at two neighbouring top atoms (Ge–H and Ge–H)"], "about": "Plane-wave PAW DFT on slabs in the DFT code, with no zero-point terms. A learned potential proposed the structures, r²SCAN+rVV10 converged them, and any other method is a single point on those. This sort of step missed our check against measurements. Against 6 measured barriers to the desorption of H₂ from Si, Ge and diamond, and of HCl and HBr from Ge, with zero-point terms added and the lowest of our mechanisms for each, r²SCAN+rVV10 was off by 0.33 eV on average (15% of their mean size), and too high in 4. On the same structures the error was 0.34 eV (15%) in HSE06-D3(BJ), 0.43 eV (19%) in rev-vdW-DF2, 0.49 eV (21%) in RPBE. Of 8 differences over 0.3 eV between those cases, r²SCAN+rVV10 had the right sign in 8, and was off by 0.63 eV (39%) on average. Most of the references rest on desorption peaks with an assumed prefactor, and are uncertain by about 15%. The largest misses, on diamond, are each for one mechanism. RPBE has no dispersion term, so can put a state that dispersion binds, as it does a large adsorbed molecule, far too high. The methods' agreement is therefore also counted without it."}], "members": [{"member": "(001)-2×1, at the two atoms of one dimer (Ge–H and Ge–H)", "r²SCAN+rVV10": 2.14, "HSE06-D3(BJ)": 2.2, "rev-vdW-DF2": 1.83, "RPBE": 1.91, "ωB97M-V on a cluster": 2.53}, {"member": "(110), at two bonded surface atoms (Ge–H and Ge–H)", "r²SCAN+rVV10": 2.46, "CCSD(T) on a cluster": 2.7, "HSE06-D3(BJ)": 2.52, "rev-vdW-DF2": 2.13, "RPBE": 2.18, "ωB97M-V on a cluster": 2.86}, {"member": "(111), at two neighbouring top atoms (Ge–H and Ge–H)", "r²SCAN+rVV10": 1.77, "HSE06-D3(BJ)": 1.86, "rev-vdW-DF2": 1.44, "RPBE": 1.52}], "agreement": {"margin": 0.03, "all methods but RPBE and ωB97M-V on a cluster and CCSD(T) on a cluster": {"on_each_member's_sign": {"agree": 3, "disagree": 0}, "on_each_pair's_order": {"agree": 3, "disagree": 0}}, "all methods": {"on_each_member's_sign": {"agree": 3, "disagree": 0}, "on_each_pair's_order": {"agree": 3, "disagree": 0}}, "HSE06-D3(BJ) against r²SCAN+rVV10": {"on_each_member's_sign": {"agree": 3, "disagree": 0}, "on_each_pair's_order": {"agree": 3, "disagree": 0}, "mean_difference": 0.07, "mean_absolute_difference_as_percent_of_the_mean_size": 3.3, "mean_absolute_difference_in_changes_between_members_as_percent_of_their_mean_size": 4.3}, "rev-vdW-DF2 against r²SCAN+rVV10": {"on_each_member's_sign": {"agree": 3, "disagree": 0}, "on_each_pair's_order": {"agree": 3, "disagree": 0}, "mean_difference": -0.323, "mean_absolute_difference_as_percent_of_the_mean_size": 15.2, "mean_absolute_difference_in_changes_between_members_as_percent_of_their_mean_size": 2.9}, "RPBE against r²SCAN+rVV10": {"on_each_member's_sign": {"agree": 3, "disagree": 0}, "on_each_pair's_order": {"agree": 3, "disagree": 0}, "mean_difference": -0.253, "mean_absolute_difference_as_percent_of_the_mean_size": 11.9, "mean_absolute_difference_in_changes_between_members_as_percent_of_their_mean_size": 7.2}, "ωB97M-V on a cluster against r²SCAN+rVV10": {"on_each_member's_sign": {"agree": 2, "disagree": 0}, "on_each_pair's_order": {"agree": 1, "disagree": 0}, "mean_difference": 0.395, "mean_absolute_difference_as_percent_of_the_mean_size": 17.2, "mean_absolute_difference_in_changes_between_members_as_percent_of_their_mean_size": 3.1}}}, {"quantity": "the reaction energy, in eV", "methods_and_checks": [{"for": ["(001)-2×1, at the two atoms of one dimer (Ge–H and Ge–H)", "(110), at two bonded surface atoms (Ge–H and Ge–H)"], "about": "Plane-wave PAW DFT on slabs in the DFT code, with no zero-point terms. A learned potential proposed the structures, r²SCAN+rVV10 converged them, and any other method is a single point on those. This sort of step missed our check against measurements. Against 6 measured barriers to the desorption of H₂ from Si, Ge and diamond, and of HCl and HBr from Ge, with zero-point terms added and the lowest of our mechanisms for each, r²SCAN+rVV10 was off by 0.33 eV on average (15% of their mean size), and too high in 4. On the same structures the error was 0.34 eV (15%) in HSE06-D3(BJ), 0.43 eV (19%) in rev-vdW-DF2, 0.49 eV (21%) in RPBE. Of 8 differences over 0.3 eV between those cases, r²SCAN+rVV10 had the right sign in 8, and was off by 0.63 eV (39%) on average. Most of the references rest on desorption peaks with an assumed prefactor, and are uncertain by about 15%. The largest misses, on diamond, are each for one mechanism. RPBE has no dispersion term, so can put a state that dispersion binds, as it does a large adsorbed molecule, far too high. The methods' agreement is therefore also counted without it. A value “on a cluster” is a hybrid's on the slab, corrected to the named method on a cluster that is cut from it, and so isn't independent of that hybrid's."}, {"for": ["(111), at two neighbouring top atoms (Ge–H and Ge–H)"], "about": "Plane-wave PAW DFT on slabs in the DFT code, with no zero-point terms. A learned potential proposed the structures, r²SCAN+rVV10 converged them, and any other method is a single point on those. This sort of step missed our check against measurements. Against 6 measured barriers to the desorption of H₂ from Si, Ge and diamond, and of HCl and HBr from Ge, with zero-point terms added and the lowest of our mechanisms for each, r²SCAN+rVV10 was off by 0.33 eV on average (15% of their mean size), and too high in 4. On the same structures the error was 0.34 eV (15%) in HSE06-D3(BJ), 0.43 eV (19%) in rev-vdW-DF2, 0.49 eV (21%) in RPBE. Of 8 differences over 0.3 eV between those cases, r²SCAN+rVV10 had the right sign in 8, and was off by 0.63 eV (39%) on average. Most of the references rest on desorption peaks with an assumed prefactor, and are uncertain by about 15%. The largest misses, on diamond, are each for one mechanism. RPBE has no dispersion term, so can put a state that dispersion binds, as it does a large adsorbed molecule, far too high. The methods' agreement is therefore also counted without it."}], "members": [{"member": "(001)-2×1, at the two atoms of one dimer (Ge–H and Ge–H)", "r²SCAN+rVV10": 1.41, "HSE06-D3(BJ)": 1.4, "rev-vdW-DF2": 0.97, "RPBE": 0.86, "ωB97M-V on a cluster": 1.51}, {"member": "(110), at two bonded surface atoms (Ge–H and Ge–H)", "r²SCAN+rVV10": 1.39, "CCSD(T) on a cluster": 1.45, "HSE06-D3(BJ)": 1.42, "rev-vdW-DF2": 0.95, "RPBE": 0.83, "ωB97M-V on a cluster": 1.49}, {"member": "(111), at two neighbouring top atoms (Ge–H and Ge–H)", "r²SCAN+rVV10": 1.65, "HSE06-D3(BJ)": 1.7, "rev-vdW-DF2": 1.17, "RPBE": 1.07}], "agreement": {"margin": 0.03, "all methods but RPBE and ωB97M-V on a cluster and CCSD(T) on a cluster": {"on_each_member's_sign": {"agree": 3, "disagree": 0}, "on_each_pair's_order": {"agree": 2, "disagree": 0, "too_close_to_tell": 1}}, "all methods": {"on_each_member's_sign": {"agree": 3, "disagree": 0}, "on_each_pair's_order": {"agree": 2, "disagree": 0, "too_close_to_tell": 1}}, "HSE06-D3(BJ) against r²SCAN+rVV10": {"on_each_member's_sign": {"agree": 3, "disagree": 0}, "on_each_pair's_order": {"agree": 2, "disagree": 0, "too_close_to_tell": 1}, "mean_difference": 0.0233, "mean_absolute_difference_as_percent_of_the_mean_size": 2.0, "mean_absolute_difference_in_changes_between_members_as_percent_of_their_mean_size": 23.1}, "rev-vdW-DF2 against r²SCAN+rVV10": {"on_each_member's_sign": {"agree": 3, "disagree": 0}, "on_each_pair's_order": {"agree": 2, "disagree": 0, "too_close_to_tell": 1}, "mean_difference": -0.453, "mean_absolute_difference_as_percent_of_the_mean_size": 30.6, "mean_absolute_difference_in_changes_between_members_as_percent_of_their_mean_size": 15.4}, "RPBE against r²SCAN+rVV10": {"on_each_member's_sign": {"agree": 3, "disagree": 0}, "on_each_pair's_order": {"agree": 2, "disagree": 0, "too_close_to_tell": 1}, "mean_difference": -0.563, "mean_absolute_difference_as_percent_of_the_mean_size": 38.0, "mean_absolute_difference_in_changes_between_members_as_percent_of_their_mean_size": 11.5}, "ωB97M-V on a cluster against r²SCAN+rVV10": {"on_each_member's_sign": {"agree": 2, "disagree": 0}, "on_each_pair's_order": {"agree": 0, "disagree": 0, "too_close_to_tell": 1}, "mean_difference": 0.1, "mean_absolute_difference_as_percent_of_the_mean_size": 7.1, "mean_absolute_difference_in_changes_between_members_as_percent_of_their_mean_size": null}}}]}